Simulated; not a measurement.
{"formula": "Sr5Ca3Mn4Fe4O24", "space_group": "Cm", "property": "orbital make-up of the electronic states", "method": {"name": "r²SCAN+U (U = 1.7 eV on Mn and 2.5 eV on Fe), with Löwdin's projections of the states", "program": "our DFT code", "known_error": "In our tests on eleven compounds of Cr to Ni, VASP's U, which acts on other orbitals than our DFT code's, gave the d states 1 to 9 points more of the valence edge, in one made the lowest empty state another band's, and moved the d states' centre up by up to 0.4 eV and the anion's p down by up to 0.6 in the five where those were compared, while another choice of orbitals often changes a share by 10 to 60% of itself."}, "notes": ["Our DFT code projects the states on free atoms' orbitals, made orthogonal by Löwdin's method, and our own script averages over energy, so counts and shares are approximate.", "A shell's centre is the mean energy of the middle 80% of its filled states, over all its element's atoms, and its marks are the means around their 10% and 90% points. Its count includes its share of the bonds, so a formally empty shell has one too.", "What a shell has below the lowest energy that is counted, as in the 2s bands of N, O and F, is left out, so its count can be short.", "Energies are from the Fermi level, and states are counted down to −12 eV. A shell may have gaps between its marks, so its centre is a mean and needn't be a level. Weight in a distant band can pull a mark far out, and the centre too.", "The U lowers the filled states of the shell that it acts on and raises the empty ones, so these figures depend on its size.", "Densities of states are of both spins, and are converged to about 5%, except beside narrow peaks and in dips. Those at the Fermi level are averaged over about 0.1 eV, so beside a steep edge they take in its tail.", "The rest of the states lies in shells that aren't named, such as most elements' outer s, or in no orbital, as between the atoms. Most metals' empty p shells aren't projected on, so their neighbours' counts and shares take in part of that weight.", "The empty d shells of Sr and Ca are projected on for the shares, and not for the counts.", "The d shells of Sr and Ca are wide enough to take in part of the neighbours' states, so their weight at the Fermi level can be too high.", "The remaining notes are on the crystal's structure and ground state.", "r²SCAN+U can choose the wrong magnetic order, or give one to a crystal that really has none."], "caution": "The crystal's structure or ground state is in some doubt; see the notes after the results.", "structure": {"cell": {"a": 10.816, "b": 10.743, "c": 7.58, "beta": 90.01}, "sites": [["Sr", "2a", 0.0011, 0, -0.0006], ["Sr", "2a", -0.0001, 0, 0.4979], ["Sr", "2a", 0.5, 0, 0], ["Sr", "4b", 0.2483, 0.2501, -0.0005], ["Ca", "2a", 0.4975, 0, 0.4968], ["Ca", "4b", 0.2494, 0.2482, 0.4967], ["Mn", "2a", 0.2499, 0, 0.252], ["Mn", "2a", 0.25, 0, 0.7457], ["Mn", "4b", 0.4994, 0.2492, 0.2518], ["Fe", "2a", 0.748, 0, 0.2516], ["Fe", "2a", 0.7475, 0, 0.7459], ["Fe", "4b", 0.4994, 0.2492, 0.7458], ["O", "2a", 0.2685, 0, -0.0009], ["O", "2a", 0.2296, 0, 0.4979], ["O", "2a", 0.7232, 0, 0.502], ["O", "2a", 0.7674, 0, 0.995], ["O", "4b", 0.1226, 0.3749, 0.2319], ["O", "4b", 0.1244, 0.3769, 0.7666], ["O", "4b", 0.1253, 0.1249, 0.2321], ["O", "4b", 0.1251, 0.1247, 0.7642], ["O", "4b", 0.3698, 0.3733, 0.7225], ["O", "4b", 0.3742, 0.1242, 0.7179], ["O", "4b", 0.3744, 0.1242, 0.2792], ["O", "4b", 0.3722, 0.3713, 0.2742], ["O", "4b", 0.5265, 0.2474, 0.4975], ["O", "4b", 0.4816, 0.2495, -0.0004]], "relaxed_in": "r²SCAN+U (U = 1.7 eV on Mn and 2.5 eV on Fe)", "starting_structure": "a calculated one from the Materials Project"}, "values": {"filled_shells": {"Mn 3d": {"electrons_per_atom": 4.8, "centre_eV": -4.1, "lower_mark_eV": -5.5, "upper_mark_eV": -1.1}, "Fe 3d": {"electrons_per_atom": 5.6, "centre_eV": -5.87, "lower_mark_eV": -7.2, "upper_mark_eV": -2.1}, "O 2p": {"electrons_per_atom": 5.1, "centre_eV": -2.5, "lower_mark_eV": -5.3, "upper_mark_eV": -0.6}}, "states_at_the_fermi_level_per_eV_per_atom": 0.11, "mean_states_per_eV_per_atom_in_ranges_from_the_fermi_level": {"−1.5 to 0 eV": 0.84, "−0.3 to 0 eV": 0.26, "0 to 0.3 eV": 0.092, "0 to 1.5 eV": 0.076}, "shares_at_the_fermi_level_percent": {"O 2p": 77, "Fe 3d": 13, "Mn 3d": 5, "Sr 4d": 1, "the rest": 4}, "states_at_the_fermi_level_per_eV_per_atom_of_its_element": {"Sr 4d": 0.004, "Ca 3d": 0.005, "Mn 3d": 0.054, "Fe 3d": 0.14, "O 2p": 0.14}}, "ground_state": {"method": "r²SCAN+U", "program": "our DFT code", "energy_above_hull_meV_per_atom": 34, "magnetic_order": "ferrimagnetic"}, "notes_on_the_results": {"notes": ["Within 1.5 eV of the Fermi level the density of states, per eV and atom and averaged over about 0.1 eV, is highest (1.31) at −1.20 eV. It stays above half of that from −2.12 to −0.43 eV, which reaches beyond those 1.5 eV. Within 1.5 eV of the Fermi level it is lowest (0.009) at +0.75 eV.", "The remaining notes are on the crystal's structure and ground state.", "The electrons with a U may settle in several states, and this is the lowest that a search found in this cell.", "The crystal comes out as a metal with its U, which suits insulators: a U favours moments, and an order of charges or orbitals that would open a gap can be missed."]}, "run_times": {"this_property": ["Our DFT code, r²SCAN+U single point with density of states, 2 runs (40 atoms, 5×5×5 k-mesh, 9×9×9 k-mesh for the density of states, spin-polarised): 16 to 17 min each on 16 vCPUs (AMD EPYC).", "Of these, the runs added for the analysis of the shells (methods run: r²SCAN+U) used 4.4 vCPU-hours.", "Of these, the runs added for the analysis of the Fermi level (methods run: r²SCAN+U) used 4.5 vCPU-hours.", "A calculation may also rest on runs that weren't added for it."]}}